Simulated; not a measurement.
{"material": "amorphous SiO₂/largely crystalline HfO₂ with an oxide layer of 75% Ac and 25% Pm", "family": "dipole layers between amorphous silica and largely crystalline hafnia", "design": {"dopant": "Ac", "codopant": "Pm", "share": 25}, "added_cations_1e14_per_cm2": {"Ac": 5.44, "Pm": 1.81}, "method": "Learned potentials made this structure. NEP89 quenched the two films, and PET-MAD relaxed them, and then, with every mass set to 25 u, melted the middle of the stack at 5000 K, held it at 3200 K for 4.5 ps, cooled it to 1400 K in 9 ps and then to 100 K, and relaxed it. r²SCAN in our DFT code at 500 eV (PAW, Γ point, dipole correction) then relaxed it for up to 12 steps, towards 0.12 eV/Å. Atoms tagged 0 stayed where the potentials put them, and those tagged 2 moved as one body. The undoped stacks' and crystalline oxides' values were calculated beforehand in our DFT code, with the same PAW files. A threshold shift is the vacuum step of a blank, which is the same stack with a layer of HfO₂, less this stack's. The learned potential is poor for open 4f shells, so it melted La in place of Pm, and only the DFT relaxation tells the two apart. There Pm is trivalent, with its 4f electrons held in the core, so their levels are left out of the gap.", "check_against_measurements": "This method missed its check: for six elements, differences between mean shifts were 0.32 V off, where 0.25 was allowed and predicting no change gives 0.44. That supports a large change's direction, and not its size. The other quantities are unchecked. No measured shift was compared for Ac. No measured shift was compared for Pm.", "limits": "There is no silicon channel, gate metal or fixed charge, and the layer was put at the interface by hand. The potentials have no explicit long-range electrostatics. PET-MAD's energies favour large dipoles more than r²SCAN's do, so it probably exaggerates differences between layers. The slab's free faces can set its gap. The melt's height is fixed by an assumed volume for each oxide, which the added thickness mostly repeats.", "note": "This is one small glass. Its step scatters from glass to glass by 0.6 to 1.2 V, depending on the layer, so only the mean of many is a prediction. A state's shares are as our DFT code divides it among the atoms, and another division would give other shares.", "caution": "Some of these results are doubtful; see the notes after them.", "zero_of_the_shifts": "The blank only adds HfO₂ to HfO₂, which should shift nothing, yet its vacuum step lies 0.26 ± 0.05 V from that of the stack with no layer, for an unknown cause. So the zero of these shifts is unsure by about that much, and those from the blank were mostly more negative than the measured ones.", "threshold_shift_of_all_cells_V": {"mean": -0.536, "standard_error": 0.059, "cells": 127, "mean_from_the_stack_with_no_layer": -0.267}, "r2SCAN": {"vacuum_step_hafnia_less_silica_eV": -1.179, "slab_gap_eV": 4.182, "highest_filled_state_shares": {"O": 0.94, "Si": 0.01, "Hf": 0.01, "Pm": 0.0, "Ac": 0.04}, "lowest_empty_state_shares": {"O": 0.41, "Si": 0.0, "Hf": 0.57, "Pm": 0.01, "Ac": 0.01}, "threshold_shift_V": -0.65, "largest_force_left_eV_per_angstrom": 0.083, "dopants": {"Ac": {"effective_coordination_number": 5.87, "oxygen_bond_angstrom": 2.525, "share_of_its_oxygens_on_Si": 0.45, "share_of_its_oxygens_on_Hf": 0.73}, "Pm": {"effective_coordination_number": 4.41, "oxygen_bond_angstrom": 2.315, "share_of_its_oxygens_on_Si": 0.89, "share_of_its_oxygens_on_Hf": 0.22}}, "Si_O_Si_bridges": 38, "oxygens_on_one_Si": 20, "O_O_bonds": 0}, "structure_from_the_learned_potentials": {"cell_angstrom": [10.5, 10.5, 30.0], "elements": "O O Si O O Si O O O O Si Si O Si O O Si Si Si O Si O O O Si Si O O O O Si Si O O O O Si O O O O O Si O Si Si O Si O O O O Si O O O O O O O O Si O Si Si Si O O Si O O O O O Hf O O O O O O Hf Hf Hf Hf O Hf Hf O O O O O O O Hf O Hf O O O O O O Hf O Hf Hf O O Hf O Hf O O O O O Hf Hf Hf O O Hf O O O Hf O O O Hf Hf O O Hf O O O O Hf Hf O O Pm O Ac Pm O O Ac Ac O O O Ac O O O Ac O Ac O O", "tags": "10011100110111100111001010010100011010000001010000110001011001111111010121122121211112211111222221211221122211222122111111112222111221221211222211111111111111111111", "positions_angstrom": [[10.25, 5.434, 11.492], [4.109, 6.675, 7.564], [1.584, 4.051, 8.087], [9.219, 10.273, 12.244], [8.782, 3.275, 9.76], [1.235, 4.722, 11.258], [2.352, 7.379, 5.81], [8.678, 5.124, 7.704], [9.397, 2.239, 16.247], [8.03, 9.672, 10.042], [1.629, 8.667, 6.531], [8.782, 6.082, 11.938], [6.071, 1.365, 11.496], [1.443, 9.518, 9.394], [4.44, 0.608, 14.985], [1.655, 8.47, 8.157], [7.398, 9.168, 8.62], [5.714, 10.125, 15.497], [9.232, 9.156, 11.097], [3.685, 1.853, 10.308], [3.836, 0.393, 6.389], [2.869, 3.189, 7.619], [3.227, 7.908, 12.901], [0.127, 3.354, 7.923], [3.774, 6.454, 12.437], [7.943, 5.652, 6.34], [7.91, 9.407, 5.52], [1.487, 0.614, 8.901], [6.96, 10.434, 7.7], [0.18, 9.148, 10.31], [5.672, 6.67, 7.984], [6.789, 10.482, 6.079], [5.194, 10.15, 5.839], [2.896, 9.781, 10.21], [5.153, 9.837, 17.034], [5.534, 3.272, 6.745], [1.795, 3.745, 16.048], [0.074, 8.82, 6.043], [6.182, 8.06, 8.679], [6.534, 6.389, 6.652], [7.602, 4.289, 5.468], [2.514, 9.981, 6.137], [3.943, 3.288, 6.389], [4.032, 2.327, 12.838], [9.007, 8.393, 6.246], [9.106, 7.772, 16.94], [3.984, 0.674, 7.994], [2.973, 6.073, 6.558], [8.116, 2.613, 7.37], [3.692, 1.853, 5.635], [1.105, 3.25, 11.968], [1.642, 4.452, 9.707], [9.042, 3.619, 8.218], [3.614, 4.779, 5.735], [7.008, 1.477, 5.435], [4.84, 6.395, 11.169], [8.846, 6.849, 5.693], [2.458, 5.52, 12.02], [8.45, 5.87, 13.5], [8.65, 8.45, 7.844], [5.913, 5.393, 8.952], [3.095, 0.734, 9.336], [0.979, 3.674, 14.597], [0.613, 2.604, 13.364], [4.797, 2.347, 11.422], [5.92, 5.306, 10.591], [7.457, 5.528, 11.117], [5.414, 3.825, 11.041], [7.038, 2.917, 6.204], [8.897, 7.673, 11.586], [1.665, 5.462, 7.309], [3.876, 0.542, 18.882], [0.503, 5.893, 24.559], [8.916, 2.395, 20.773], [2.772, 4.006, 20.48], [8.143, 7.634, 22.55], [5.423, 0.639, 22.745], [1.568, 2.284, 20.352], [8.188, 2.382, 24.505], [4.046, 9.344, 20.854], [0.498, 2.393, 24.564], [5.39, 9.435, 19.176], [2.758, 7.726, 20.381], [10.413, 5.863, 18.759], [5.103, 2.326, 18.956], [0.496, 9.396, 24.565], [6.896, 4.134, 24.132], [7.837, 7.65, 20.423], [9.332, 9.283, 20.832], [2.471, 9.57, 15.724], [3.738, 5.934, 20.81], [9.378, 6.001, 20.739], [8.144, 4.132, 22.547], [8.188, 9.379, 24.511], [5.423, 4.139, 22.742], [1.646, 7.644, 24.136], [0.173, 0.641, 22.748], [2.579, 0.593, 20.446], [2.893, 7.65, 22.549], [3.824, 3.977, 18.82], [1.467, 0.185, 18.361], [8.143, 0.631, 22.552], [5.423, 7.642, 22.744], [6.454, 0.799, 19.255], [6.117, 6.798, 14.964], [0.171, 7.644, 22.749], [4.308, 2.39, 23.031], [6.894, 7.634, 24.135], [7.073, 0.445, 15.33], [1.213, 4.959, 19.849], [1.644, 0.644, 24.139], [8.193, 5.878, 24.505], [9.559, 2.388, 23.034], [6.759, 9.359, 20.785], [5.747, 2.387, 24.559], [2.939, 9.395, 24.51], [9.11, 7.658, 18.654], [4.127, 2.286, 20.87], [8.051, 4.306, 20.425], [0.094, 9.345, 19.053], [3.262, 0.571, 16.873], [3.868, 7.903, 18.724], [1.274, 7.523, 18.827], [8.039, 0.481, 20.456], [2.894, 4.142, 22.546], [2.944, 5.894, 24.5], [2.941, 2.397, 24.508], [9.561, 5.888, 23.033], [9.943, 9.151, 16.816], [6.557, 3.61, 19.304], [6.806, 5.923, 20.563], [9.557, 9.391, 23.037], [6.892, 0.634, 24.136], [6.623, 4.866, 15.616], [5.75, 5.888, 24.556], [4.311, 5.891, 23.028], [4.732, 2.163, 17.019], [0.173, 4.139, 22.748], [6.573, 7.885, 18.794], [1.464, 9.391, 20.618], [1.648, 4.141, 24.134], [4.306, 9.391, 23.035], [5.746, 9.387, 24.563], [2.894, 0.648, 22.553], [3.103, 10.186, 13.306], [1.186, 1.124, 13.666], [9.006, 4.463, 15.419], [8.248, 1.816, 11.291], [10.144, 6.533, 16.687], [9.462, 2.548, 13.38], [2.542, 7.35, 16.474], [5.441, 5.798, 18.5], [3.079, 4.664, 15.816], [7.775, 7.52, 16.105], [4.744, 5.867, 13.669], [10.47, 2.333, 18.387], [9.232, 0.34, 18.863], [5.675, 8.781, 14.571], [0.827, 4.42, 17.159], [4.87, 3.331, 14.866], [8.987, 4.462, 18.593], [9.377, 0.346, 14.944], [4.817, 6.826, 16.369], [2.063, 2.192, 16.474]]}, "structure_after_r2SCAN": {"cell_angstrom": [10.5, 10.5, 30.0], "elements": "O O Si O O Si O O O O Si Si O Si O O Si Si Si O Si O O O Si Si O O O O Si Si O O O O Si O O O O O Si O Si Si O Si O O O O Si O O O O O O O O Si O Si Si Si O O Si O O O O O Hf O O O O O O Hf Hf Hf Hf O Hf Hf O O O O O O O Hf O Hf O O O O O O Hf O Hf Hf O O Hf O Hf O O O O O Hf Hf Hf O O Hf O O O Hf O O O Hf Hf O O Hf O O O O Hf Hf O O Pm O Ac Pm O O Ac Ac O O O Ac O O O Ac O Ac O O", "tags": "10011100110111100111001010010100011010000001010000110001011001111111010121122121211112211111222221211221122211222122111111112222111221221211222211111111111111111111", "positions_angstrom": [[10.251, 5.354, 11.488], [4.109, 6.675, 7.564], [1.584, 4.051, 8.087], [9.228, 10.171, 12.172], [8.791, 3.238, 9.75], [1.243, 4.663, 11.208], [2.352, 7.379, 5.81], [8.678, 5.124, 7.704], [9.694, 1.891, 15.97], [8.037, 9.662, 10.026], [1.629, 8.667, 6.531], [8.757, 5.985, 11.856], [6.132, 1.455, 11.179], [1.435, 9.522, 9.377], [4.672, 0.309, 14.529], [1.655, 8.47, 8.157], [7.398, 9.168, 8.62], [5.961, 9.854, 15.019], [9.234, 9.063, 11.038], [3.641, 1.98, 10.124], [3.836, 0.393, 6.389], [2.869, 3.189, 7.619], [3.231, 7.713, 13.008], [0.127, 3.354, 7.923], [3.816, 6.337, 12.369], [7.943, 5.652, 6.34], [7.91, 9.407, 5.52], [1.454, 0.601, 8.845], [6.96, 10.434, 7.7], [0.182, 9.093, 10.263], [5.672, 6.67, 7.984], [6.789, 10.482, 6.079], [5.194, 10.15, 5.839], [2.871, 9.842, 10.219], [5.374, 9.512, 16.538], [5.534, 3.272, 6.745], [1.992, 3.481, 15.678], [0.074, 8.82, 6.043], [6.182, 8.06, 8.679], [6.534, 6.389, 6.652], [7.602, 4.289, 5.468], [2.514, 9.981, 6.137], [3.943, 3.288, 6.389], [4.015, 2.035, 12.625], [9.007, 8.393, 6.246], [9.44, 7.423, 16.511], [3.984, 0.674, 7.994], [2.973, 6.073, 6.558], [8.116, 2.613, 7.37], [3.692, 1.853, 5.635], [1.138, 3.123, 11.723], [1.666, 4.516, 9.656], [9.042, 3.619, 8.218], [3.614, 4.779, 5.735], [7.008, 1.477, 5.435], [4.789, 6.457, 11.033], [8.846, 6.849, 5.693], [2.466, 5.429, 11.992], [8.335, 5.79, 13.398], [8.65, 8.45, 7.844], [5.913, 5.393, 8.952], [3.048, 0.777, 9.292], [1.068, 3.449, 14.298], [0.635, 2.409, 13.08], [4.786, 2.326, 11.248], [5.868, 5.306, 10.573], [7.42, 5.483, 11.041], [5.27, 3.882, 11.076], [7.038, 2.917, 6.204], [8.906, 7.571, 11.476], [1.665, 5.462, 7.309], [4.166, 0.171, 18.428], [0.762, 5.475, 24.083], [9.164, 1.991, 20.296], [3.034, 3.601, 20.015], [8.402, 7.216, 22.074], [5.682, 0.221, 22.27], [1.87, 1.861, 19.999], [8.447, 1.964, 24.029], [4.334, 8.96, 20.401], [0.757, 1.975, 24.088], [5.66, 9.038, 18.673], [3.044, 7.335, 19.899], [10.719, 5.471, 18.311], [5.393, 1.936, 18.528], [0.755, 8.978, 24.09], [7.154, 3.715, 23.656], [8.099, 7.248, 19.936], [9.608, 8.87, 20.382], [2.581, 9.466, 15.241], [3.983, 5.524, 20.337], [9.636, 5.6, 20.298], [8.402, 3.713, 22.071], [8.446, 8.961, 24.035], [5.681, 3.72, 22.266], [1.904, 7.226, 23.66], [0.432, 0.223, 22.272], [2.866, 0.167, 19.976], [3.152, 7.232, 22.074], [4.057, 3.538, 18.351], [1.754, -0.141, 17.997], [8.402, 0.212, 22.076], [5.681, 7.224, 22.268], [6.735, 0.401, 18.783], [6.465, 6.576, 14.575], [0.43, 7.225, 22.274], [4.566, 1.971, 22.555], [7.153, 7.216, 23.659], [7.264, 0.266, 14.909], [1.397, 4.452, 19.455], [1.902, 0.225, 23.664], [8.451, 5.46, 24.029], [9.818, 1.97, 22.558], [7.027, 8.953, 20.31], [6.005, 1.969, 24.083], [3.198, 8.977, 24.034], [9.403, 7.274, 18.204], [4.427, 1.891, 20.427], [8.292, 3.938, 19.936], [0.398, 8.946, 18.616], [3.528, 0.296, 16.444], [4.128, 7.581, 18.267], [1.544, 7.095, 18.43], [8.306, 0.061, 19.968], [3.153, 3.724, 22.07], [3.203, 5.476, 24.024], [3.2, 1.979, 24.032], [9.82, 5.47, 22.557], [10.404, 8.72, 16.424], [6.812, 3.238, 18.83], [7.057, 5.537, 20.088], [9.816, 8.972, 22.561], [7.151, 0.216, 23.661], [6.769, 4.658, 15.49], [6.009, 5.469, 24.08], [4.57, 5.472, 22.552], [5.037, 1.807, 16.593], [0.432, 3.72, 22.272], [6.854, 7.501, 18.312], [1.748, 8.981, 20.192], [1.907, 3.723, 23.658], [4.565, 8.973, 22.559], [6.004, 8.969, 24.087], [3.152, 0.23, 22.077], [3.114, 10.113, 13.063], [1.201, 0.915, 13.283], [9.136, 4.085, 15.273], [8.306, 1.66, 11.184], [10.379, 6.128, 16.212], [9.487, 2.405, 13.092], [2.836, 7.124, 15.753], [5.644, 5.426, 17.961], [3.235, 4.456, 15.425], [8.086, 7.414, 15.696], [4.899, 5.668, 13.42], [10.761, 1.981, 18.097], [9.506, -0.091, 18.398], [6.046, 8.521, 14.091], [1.055, 4.061, 16.852], [5.087, 3.082, 14.56], [9.198, 4.138, 18.11], [9.583, -0.034, 14.732], [5.09, 6.686, 15.942], [2.396, 1.942, 16.01]]}, "notes_on_the_results": {"known_limit": "Where our DFT code holds a lanthanide's 4f shell in the core, it uses pslibrary's PAW files with an added f projector. That projector was set by agreement with VASP, so a repeat in VASP isn't wholly independent. "}, "run_times": ["melt and quench of 2 cells with the learned potential PET-MAD, 64 runs (164 atoms): 2,032 to 6,404 s each on 4 vCPUs (AMD EPYC, Intel Xeon).", "r²SCAN relaxation in our DFT code, 127 runs (164 atoms): 385 to 2,608 s each on 16 vCPUs (AMD EPYC, Intel Xeon).", "HSE06 single point in our DFT code, 4 runs (164 atoms): 927 to 1,540 s each on 16 vCPUs (AMD EPYC)."]}